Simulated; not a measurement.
{"formula": "LiTaO3", "space_group": "P2_13", "property": "Seebeck coefficient against doping and temperature", "of": {"carriers": "electrons"}, "method": {"name": "Boltzmann equation at a constant relaxation time, on r²SCAN's bands with spin–orbit coupling", "program": "The DFT code and BoltzTraP2 26.3.1", "known_error": "In our only tests with gaps over 1 eV in r²SCAN, on three oxides and TiCoSb, whose gaps reach 2.2 eV, it fell short of all 14 measured coefficients, typically by a third."}, "notes": ["BoltzTraP2 interpolated the bands from 106 k-points that symmetry leaves distinct, and misses further points near the edges by about 2 meV.", "Each mass is that of one parabolic band with as many electrons and the same conductivity or Seebeck coefficient.", "While one sign of carrier conducts, the coefficient depends on how the relaxation time changes with energy, and not on its length. The second set of values has scattering in proportion to the density of states, which in doped crystals missed measurements by more, nearly always falling short, and sometimes had the wrong sign.", "Doping only moves the Fermi level in the static crystal's bands, which is crude at 10²¹ per cm³. Phonon drag and polarons are left out, and whether the crystal can be so doped or so heated isn't calculated.", "The remaining notes are on the crystal's structure and ground state.", "In a wide-gap oxide of Ti, V, Nb, Ta, Mo or W, the gap in r²SCAN is typically 0 to 15% below the measured edge of absorption, by our tests."], "caution": "Some of these results are doubtful; see the notes after them.", "values": {"net_doping_per_cm3": [1e+18, 1e+19, 1e+20, 1e+21], "seebeck_coefficient_microvolt_per_K": {"300 K": [-708, -510, -313, -133], "600 K": [-790, -591, -394, -201], "900 K": [-831, -632, -434, -238]}, "seebeck_coefficient_with_scattering_by_density_of_states_microvolt_per_K": {"300 K": [-666, -468, -272, -99], "600 K": [-746, -547, -350, -160], "900 K": [-792, -594, -396, -202]}, "conductivity_over_relaxation_time_1e18_per_ohm_m_s": {"300 K": [0.0098, 0.098, 0.98, 9.9], "600 K": [0.0094, 0.094, 0.94, 9.2], "900 K": [0.0086, 0.086, 0.86, 8.4]}, "fermi_level_above_the_conduction_band_bottom_eV": {"300 K": [-0.15, -0.09, -0.03, 0.06], "600 K": [-0.35, -0.23, -0.11, 0.02], "900 K": [-0.58, -0.4, -0.22, -0.03]}, "conductivity_mass_in_electron_masses": {"300 K": [2.9, 2.9, 2.9, 2.9], "600 K": [3.0, 3.0, 3.0, 3.1], "900 K": [3.3, 3.3, 3.3, 3.4]}, "seebeck_mass_in_electron_masses": {"300 K": [5.3, 5.3, 5.3, 5.2], "600 K": [5.0, 5.0, 5.0, 4.8], "900 K": [4.5, 4.5, 4.5, 4.4]}, "highest_power_factor_over_relaxation_time_1e10_W_per_m_K2_s": {"300 K": 18, "600 K": 37, "900 K": 47}, "doping_at_that_power_factor_per_cm3": {"300 K": 1e+21, "600 K": 1e+21, "900 K": 1e+21}, "seebeck_coefficient_at_that_power_factor_microvolt_per_K": {"300 K": -136, "600 K": -201, "900 K": -238}, "gap_of_these_bands_eV": 4.02}, "structure": {"cell": {"a": 5.975}, "sites": [["Li", "4a", 0.3757, 0.3757, 0.3757], ["Ta", "4a", 0.084, 0.084, 0.084], ["O", "12b", 0.0061, 0.2781, 0.3512]], "relaxed_in": "r²SCAN", "starting_structure": "a calculated one from the Alexandria database"}, "ground_state": {"method": "r²SCAN", "program": "dft", "energy_above_hull_meV_per_atom": 48, "magnetic_order": "none"}, "notes_on_the_results": {"notes": ["The bands have a gap of 4.02 eV, against a gap of 4.11 eV without spin–orbit coupling.", "Within 0.3 eV of their bottom, the conduction bands have minima at a point near k = (0.17, 0, 0.05) (one valley, in one spin–orbit branch), at a point near k = (0.13, 0, 0) (one valley, in one spin–orbit branch, 0.01 eV higher), at Γ (one valley, shared by 2 bands, 0.04 eV higher) and at X (3 valleys, in one spin–orbit branch, 0.17 eV higher). Here k is in the reciprocal axes of the conventional cell. Valleys with a barrier of under 15 meV between them count as one. Where the coupling parts the spins, a valley that is named for a point may lie beside it.", "The highest power factor is sought among the dopings of 10¹⁷ to 10²¹ per cm³ that give the coefficient the carriers' own sign, and leave the Fermi level within 0.5 eV of the gap. At 600 and 900 K it is still rising at one of those limits.", "The remaining notes are on the crystal's structure and ground state.", "The crystal lies 48 meV per atom above another structure of this formula, a measured one (COD 2101846) in space group R3c."]}, "run_times": {"this_property": ["r²SCAN+SOC single point with band energies, 3 runs (20 atoms, 54 k-points): from 17 s (bands at 2 k-points) to 69 s (bands at 122 k-points) on 16 vCPUs (Intel Xeon), summing to 1.9 min.", "BoltzTraP2, band interpolation and Boltzmann transport (20 atoms, 36 bands, 106 irreducible k-points): 8 s on 4 vCPUs (AMD EPYC).", "BoltzTraP2, band interpolation and search for valleys (20 atoms, 36 bands, 106 irreducible k-points): 3 s on 4 vCPUs (AMD EPYC).", "Together these used 30 vCPU-minutes."]}}